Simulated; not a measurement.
{"formula": "Rb2EuGaSi4O12", "space_group": "C2/c", "property": "magnetic ground state among collinear orders", "method": {"name": "r²SCAN", "program": "dft", "known_error": "On compounds whose moments are Eu's in our tests, it told rightly whether a magnet has a net moment or is an antiferromagnet in 40 of 65, gave a net moment to 25 of the 51 antiferromagnets, and gave moments to all 6 that have no magnetic order. Its competing phases and elements may have used any of our builds. Put on one zero, their energies agreed within 0.13 meV per atom in nine of ten, but about one magnetic run in fifty ended in another state."}, "notes": ["The moments are spins alone, and a site's is that within a sphere whose radius is about 0.4 of its atom's shortest bond.", "A label such as O8 counts that element's sites, in the structure's order.", "r²SCAN puts Eu's filled 4f levels too high, which narrows the gap of a compound of divalent Eu or closes it, and its volume can be 5% too small. It also binds trivalent Eu too weakly, by about 0.6 eV for each Eu atom beyond its usual error, in our test against measurement.", "Beside the open 4f shell of trivalent Ce, Eu or Yb, the gap in r²SCAN usually opens at the 4f levels, and was 4 to 8 times too narrow in our tests on five oxides."], "caution": "Some of these results are doubtful; see the notes after them.", "values": {"magnetic_order": "ferromagnetic", "kind_of_order_is_decided_in_this_method": false, "net_moment_μB_per_formula_unit": 6.0, "magnetisation_T": 0.23, "site_moments_μB": {"Eu": 5.93, "O8": -0.04, "O11": -0.04}, "list_of_orders": [{"order": "parallel spins", "energy_meV_per_magnetic_atom": 0}, {"order": "spins opposed in none of the Eu–Eu pairs at 3.82 Å, none at 6.97 Å and all at 10.94 Å", "energy_meV_per_magnetic_atom": 0.0}, {"order": "spins opposed in half of the Eu–Eu pairs at 3.82 Å, all at 6.97 Å and half at 10.94 Å", "energy_meV_per_magnetic_atom": 0.0}, {"order": "spins opposed in none of the Eu–Eu pairs at 3.82 Å, all at 6.97 Å and none at 10.94 Å", "energy_meV_per_magnetic_atom": 0.0}, {"order": "spins opposed in all of the Eu–Eu pairs at 3.82 Å, none at 6.97 Å and all at 10.94 Å", "energy_meV_per_magnetic_atom": 0.1}]}, "structure": {"cell": {"a": 27.12, "b": 7.354, "c": 14.936, "beta": 123.51}, "sites": [["Rb", "8f", 0.0348, 0.237, 0.4544], ["Rb", "8f", 0.1917, 0.0039, 0.9647], ["Eu", "8f", 0.231, 0.2179, 0.7501], ["Ga", "8f", 0.0694, 0.1991, 0.7258], ["Si", "8f", 0.0625, 0.2694, 0.9229], ["Si", "8f", 0.1194, 0.1404, 0.1617], ["Si", "8f", 0.1618, 0.4753, 0.2961], ["Si", "8f", 0.167, 0.4713, 0.5082], ["O", "8f", 0.005, 0.3237, 0.6201], ["O", "8f", 0.0675, 0.1381, 0.8417], ["O", "8f", 0.0727, 0.0101, 0.1655], ["O", "8f", 0.0927, 0.1536, 0.0334], ["O", "8f", 0.0974, 0.4598, 0.9427], ["O", "8f", 0.1124, 0.3426, 0.201], ["O", "8f", 0.1395, 0.3143, 0.7717], ["O", "8f", 0.1717, 0.2946, 0.5755], ["O", "8f", 0.1754, 0.4035, 0.4113], ["O", "8f", 0.1871, 0.0767, 0.2287], ["O", "8f", 0.212, 0.3653, 0.0741], ["O", "8f", 0.2221, 0.4789, 0.3]], "relaxed_in": "r²SCAN", "starting_structure": "a measured one from the Crystallography Open Database"}, "ground_state": {"method": "r²SCAN", "program": "dft", "energy_above_hull_meV_per_atom": 0}, "notes_on_the_results": {"notes": ["By their coarse meshes of k-points, the list's energies can be several meV off.", "The lowest orders that were compared lie within 1 meV per magnetic atom of each other, so in this method the crystal would order only below about 10 K, if at all, unless other pairs of spins couple more strongly.", "Its Eu has a moment of about 6 μB, which marks it as trivalent, or nearly so. The real trivalent ion has no moment in its ground state, since its orbital moment, which is left out here, cancels its spin. r²SCAN also puts its one empty majority-spin 4f level at or just above the Fermi level, which closes any real gap or makes it far too narrow.", "The magnetic order is undecided, since the lowest states are too close to rank with confidence. One of them has opposed spins and no net moment, and the values are for another.", "This is the lowest state found from 12 collinear starts. The list's distances and energies, per Eu, are from rougher runs with fewer k-points, on the structure relaxed from parallel spins. The list leaves out further states, from 0.0 up."]}}